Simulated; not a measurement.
{"formula": "Ba2YPtO6", "space_group": "Fm-3m", "property": "Bader charges", "method": {"name": "r²SCAN, with Bader's analysis of the density", "program": "our DFT code", "known_error": "In our tests on over 100 crystals, our DFT code's and VASP's mean charges of an element differed by 0.01 e in the median, and by about 0.3 e at most, in perchlorates, where our DFT code's match a calculation with all the electrons."}, "notes": ["A Bader charge is not an oxidation state: in a salt it's usually smaller, and in an alloy it also counts how the atoms share the space.", "Our own script averages the atoms' charges, and gives any maximum of the density on a bond between two like atoms of a non-metal or metalloid to those atoms.", "Electrons between the atoms, as in an electride, count as an atom's unless the density has a maximum there.", "The values leave out spin–orbit coupling.", "The remaining notes are on the crystal's structure and ground state.", "Without a U, r²SCAN can turn an insulating oxide or halide with moments into a metal.", "The magnetic orders were compared without spin–orbit coupling, which is strong on Pt, and can change which is lowest.", "r²SCAN can give a metal moments that are too large, or that the real one lacks, and can choose the wrong order."], "caution": "The crystal's structure or ground state is in some doubt; see the notes after the results.", "structure": {"cell": {"a": 8.365}, "sites": [["Ba", "8c", 0.25, 0.25, 0.25], ["Y", "4a", 0, 0, 0], ["Pt", "4b", 0.5, 0.5, 0.5], ["O", "24e", 0.2635, 0, 0]], "relaxed_in": "r²SCAN", "starting_structure": "a calculated one from the Alexandria database"}, "values": {"mean_charges_e": {"Ba": 1.58, "Y": 2.18, "Pt": 1.83, "O": -1.2}, "mean_basin_volumes_Å3": {"Ba": 22.5, "Y": 11.6, "Pt": 11.4, "O": 13.0}}, "ground_state": {"method": "r²SCAN", "program": "our DFT code", "energy_above_hull_meV_per_atom": 0, "magnetic_order": "ferromagnetic"}, "notes_on_the_results": {"notes": ["The remaining notes are on the crystal's structure and ground state.", "The Pt ions lie on a symmetry axis and, by a rough count from the net moment, may have their d level partly filled. Uniform strains that split it led to no clearly lower state, but no run started from a Jahn–Teller distortion that alternates from ion to ion. So r²SCAN could have missed a gap that needs such a distortion, or an order of the orbitals or charges.", "Spin–orbit coupling takes the ground state's largest spin moment from 0.34 to 0.14 μB."]}, "run_times": {"this_property": ["Our DFT code, r²SCAN single point with Bader charges (10 atoms, 1,024 k-points, spin-polarised): 30 s on 4 vCPUs (AMD EPYC)."]}}